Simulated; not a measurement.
{"subject": "Segregation of Mo in place of Ni to the (011) twin boundary of NiSi (MnP type)", "series": ["Guests in place of Ni at the (011) twin boundary of NiSi (MnP type), in which the guest changes", "Mo in place of Ni at the grain boundaries of NiSi (MnP type), in which the boundary changes"], "method": "Plane-wave PAW r²SCAN, at a cutoff of 480 eV, with no spin–orbit coupling, zero-point energy or entropy. The periodic cell has 160 sites and one guest for every 0.66 nm² of the boundary, 8.3 Å from its images. Its size is fixed, and its second boundary, whose atoms are held, is 14.4 Å away. The learned potential PET-MAD proposed forms at the boundary from 48 starts. r²SCAN relaxed 5 of those forms, mostly the likeliest to be lowest. The perfect crystal, in a cell of 96 sites, was searched likewise. Throughout, the perfect crystal included, the guest replaces one Ni atom. It may prefer another sort of site, which isn't compared here. A guest beside a vacancy wasn't tried, and a large one may lie lower there. Relaxations ran to 0.015 eV/Å, looser than the program's default, on 6 k-points with a Gaussian smearing of 0.25 eV. Each energy is a single point on 31 k-points, at a smearing of 0.15 eV, with a search for lower electronic states, extrapolated to no smearing. In those the program solves a few k-points and interpolates to the rest, which isn't its default, and the search's trials take a coarser mesh. The other cells' meshes are about as dense. The other methods are such single points on r²SCAN's lowest structures, scaled to their own volume of NiSi: PBEsol (360 eV, lengths × 0.9978) and RPBE (360 eV, lengths × 1.0162). Neighbours are an element's atoms up to 1.25 times as far as its nearest. A segregation energy is a form's energy less that of the guest's lowest form in the perfect crystal, so a negative one means that the boundary binds it. Whether the guest would dissolve or precipitate isn't tested.", "known_errors": "In our tests on 6 cases in conducting compounds, twice the area moved the lowest segregation energy by 0.03 eV on average (3% of the mean size, and at most 0.05 eV), and the change in the work of separation by 0.02 eV on average (2% of the mean size, and at most 0.03 eV). Harder searches on other potentials found a form over 0.05 eV lower, in the bulk or at the boundary, in 1 of 20 random cases, and on the faces in 1 of 20. The wider cells were of NiAl, RuAl and TiN, the searches were in those, ZrN and TaN, and neither had a silicide or an antisite.", "lab_check": "Too few measurements could be compared to pass or fail our segregation energies in conducting compounds. Against the only one, a loosely measured free energy in NiAl, r²SCAN bound the guest too strongly, by 438% of the measured size.", "clean_boundary": {"method": "r²SCAN", "crystal": "MnP type", "disorientation_deg": 62.13, "energy_J_m2": 0.279, "excess_volume_A": 0.04, "work_of_separation_J_m2": 3.16, "roomiest_hole_radius_A": 1.95, "roomiest_hole_radius_in_the_bulk_A": 1.93, "repeat_in_coincidence_cells": 1, "found_by": "A search of 854 trials on interatomic potentials, ranked by the learned PET-MAD, varied the grains' slide, the boundary's number of atoms and its repeat, at the crystal's composition. r²SCAN relaxed the lowest candidates, and this is the lowest of those that ended soundly, or the simplest that ties with it."}, "in_the_perfect_crystal": [{"form": "in place of Ni", "r²SCAN": {"site_without_the_guest": {"neighbours": "6 Si at a mean 2.34 Å and 4 Ni at a mean 2.67 Å", "Voronoi_volume_A3": 11.5}, "guest_to_neighbours_A": {"Si": [2.35, 2.44, 2.45, 2.45, 2.45, 2.49], "Ni": [2.7, 2.7, 2.71, 2.78, 3.26, 3.26]}, "guest_Voronoi_volume_A3": 12.7, "largest_move_of_the_host_A": 0.15, "guest_Bader_charge_e": 0.14}}], "at_the_boundary": [{"form": "in place of Ni, 2.7 Å from the plane", "such_places_per_nm2": 12.05, "r²SCAN": {"site_without_the_guest": {"neighbours": "6 Si at a mean 2.33 Å and 5 Ni at a mean 2.80 Å", "Voronoi_volume_A3": 11.6}, "guest_to_neighbours_A": {"Si": [2.33, 2.42, 2.43, 2.46, 2.47, 2.49], "Ni": [2.71, 2.72, 2.79, 2.86, 2.98, 3.38]}, "guest_Voronoi_volume_A3": 12.8, "largest_move_of_the_host_A": 0.22, "guest_Bader_charge_e": 0.14, "segregation_energy_eV": -0.17}}, {"form": "in place of Ni, on the plane (the roomiest site)", "such_places_per_nm2": 6.02, "r²SCAN": {"site_without_the_guest": {"neighbours": "6 Si at a mean 2.39 Å and 5 Ni at a mean 2.74 Å", "Voronoi_volume_A3": 12.0}, "guest_to_neighbours_A": {"Si": [2.39, 2.4, 2.44, 2.44, 2.5, 2.63], "Ni": [2.68, 2.69, 2.74, 2.83, 3.03, 3.23]}, "guest_Voronoi_volume_A3": 13.1, "largest_move_of_the_host_A": 0.14, "guest_Bader_charge_e": 0.22, "segregation_energy_eV": -0.08}}, {"form": "in place of Ni, 3.1 Å from the plane", "such_places_per_nm2": 12.05, "r²SCAN": {"site_without_the_guest": {"neighbours": "6 Si at a mean 2.33 Å and 4 Ni at a mean 2.68 Å", "Voronoi_volume_A3": 11.5}, "guest_to_neighbours_A": {"Si": [2.35, 2.42, 2.42, 2.43, 2.48, 2.51], "Ni": [2.68, 2.72, 2.74, 2.74, 3.17]}, "guest_Voronoi_volume_A3": 12.7, "largest_move_of_the_host_A": 0.16, "guest_Bader_charge_e": 0.14, "segregation_energy_eV": 0.1}}, {"form": "in place of Ni, on the plane (the tightest site)", "such_places_per_nm2": 6.02, "r²SCAN": {"site_without_the_guest": {"neighbours": "6 Si at a mean 2.30 Å and 5 Ni at a mean 2.80 Å", "Voronoi_volume_A3": 11.2}, "guest_to_neighbours_A": {"Si": [2.37, 2.37, 2.39, 2.39, 2.47, 2.47], "Ni": [2.58, 2.73, 2.73, 2.99, 2.99]}, "guest_Voronoi_volume_A3": 12.5, "largest_move_of_the_host_A": 0.23, "guest_Bader_charge_e": 0.06, "segregation_energy_eV": 0.27}}], "lowest_form": {"segregation_energy_eV": {"r²SCAN": -0.17, "PBEsol": -0.16, "RPBE": -0.16}, "agreement": "The methods agree on the sign. In r²SCAN, PBEsol and RPBE the boundary binds the guest. They span 0.01 eV, or 6% of the largest."}, "cohesion": {"method": "The cell is parted at the weakest cut that was found for the clean boundary (others may be as weak) by 13 Å of vacuum, with a dipole correction, and relaxed. The change in the work of separation is the guest's energy on the faces less that in its lowest form at the boundary (Rice and Wang's measure), so a positive one strengthens it and a negative one embrittles it. This is ideal brittle parting, with no plasticity, and it matters only as far as the guest gathers there. r²SCAN relaxed 3 of the potential's forms on the faces.", "lab_check": "Too few measurements could be compared to pass or fail our changes to cohesion in conducting compounds. r²SCAN had the right sign for 0 of 2 guests that mechanical tests find to strengthen NiAl's boundaries, or for 2 of 2 with the guest left where the cut finds it. No other compound was checked.", "with_the_guest_in_its_lowest_form_on_or_just_under_either_face": {"form": "in place of Ni, 0.3 Å beneath the outermost plane of a face that ends in Si, though open to the vacuum", "r²SCAN": {"site_without_the_guest": {"neighbours": "5 Si at a mean 2.28 Å and 4 Ni at a mean 2.76 Å"}, "guest_off_that_site_A": 0.47, "guest_to_neighbours_A": {"Si": [2.37, 2.38, 2.48, 2.5, 2.5], "Ni": [2.67, 2.78, 2.79]}, "largest_move_of_the_host_A": 0.22, "guest_Bader_charge_e": 0.18, "change_in_work_function_eV": 0.1, "segregation_energy_eV": -0.38}, "change_in_work_of_separation_eV_per_guest": {"r²SCAN": -0.21, "PBEsol": -0.17, "RPBE": -0.03}, "at_this_coverage": {"r²SCAN": {"J_m2": -0.05, "percent_of_the_clean_work": -1.6}}, "agreement": "In r²SCAN and PBEsol it lowers the work of separation of the boundary. In RPBE the value is within 0.05 eV of zero. They span 0.18 eV, or 86% of the largest."}, "with_the_guest_left_where_that_cut_finds_it": "the same form"}, "structure": {"about": "The lowest form at the boundary, relaxed in r²SCAN, in Å, from the guest outwards. The boundary is normal to z.", "cell": [[5.111, 6.496, 0.0], [-5.111, 6.496, 0.0], [0.0, 0.0, 28.746]], "atoms": "Mo 0.00 0.00 0.00; Si 1.82 -1.32 0.59; Si 1.11 2.08 0.56; Si -1.68 0.40 1.70; Si -1.60 -1.28 -1.35; Si -0.80 1.94 -1.30; Si 1.03 0.40 -2.23; Ni 0.14 -2.64 -0.57; Ni -2.59 0.66 -0.51; Ni 2.67 0.63 -0.49; Ni 0.06 -0.96 2.69; Ni 0.09 1.63 2.50; Si -0.74 -2.82 1.57; Ni 0.07 -1.55 -3.00; Si -3.48 -1.21 0.62; Ni -2.39 -3.10 -0.13; Ni -2.48 -1.61 2.58; Si 3.55 0.35 1.64; Si 1.78 0.38 3.51; Ni 0.15 3.94 -0.55; Si -0.80 3.62 1.58; Si 3.60 -1.27 -1.33; Ni -2.35 3.30 -0.21; Si 1.75 -2.89 -2.27; Ni 2.67 -1.61 2.62; Ni 0.14 2.26 -3.41; Ni -2.41 1.67 -3.05; Si -0.82 0.31 -4.17; Ni -2.47 2.31 2.62; Ni 2.67 2.30 2.54; Ni -2.51 -1.00 -3.42; Ni 2.62 -1.00 -3.40; Ni 2.69 1.66 -3.08; Si 1.74 3.60 -2.26; Si 1.06 -4.44 0.57; Si 0.96 -2.88 3.53; Si -4.10 0.36 -2.26; Si -0.86 -4.52 -1.31; Si -3.37 0.37 3.54; Si -1.49 -1.18 4.54; Si -0.87 2.06 4.49; Si 0.97 3.57 3.49; Ni 0.16 0.14 5.26; Si -1.53 -2.94 -4.17; Si 1.00 -1.32 -5.11; Ni 0.13 -4.24 -3.37; Ni 0.09 -4.82 2.55; Si -1.54 3.55 -4.18; Si 1.74 1.93 -5.15; Ni 0.06 4.91 -3.07; Si 3.64 -1.17 4.56; Si 4.30 0.31 -4.16; Ni 0.09 5.53 2.61; Ni -2.42 0.70 5.63; Ni 0.06 -2.55 5.65; Ni 0.13 0.56 -6.25; Ni 2.69 0.70 5.64; Ni 0.02 -6.38 -0.14; Si -0.89 -4.43 4.52; Ni -2.42 -0.02 -5.92; Si -3.38 1.93 -5.13; Ni 2.69 -0.02 -5.90; Ni -2.52 -3.10 5.25; Ni 2.60 -3.10 5.24; Ni 0.06 3.23 -5.91; Ni 0.06 -3.27 -5.91; Si 1.73 -1.24 6.41; Si 1.02 2.01 6.40; Ni 0.06 3.93 5.63; Si -0.81 -1.38 -7.04; Ni -2.49 -2.68 -6.25; Ni -4.95 0.14 5.28; Ni 2.61 -2.68 -6.25; Si -3.39 -1.23 6.41; Si 1.00 5.18 -5.15; Si -0.82 0.37 7.35; Si -1.55 1.87 -7.04; Si 1.03 -4.48 6.41; Si -1.56 -2.88 7.36; Si 3.56 1.87 -7.04; Si 1.72 0.22 -7.99; Ni 0.13 -1.58 8.15; Si -1.55 3.62 7.34; Si 4.30 0.37 7.37; Si 1.02 -3.03 -7.99; Ni 0.13 -5.93 -6.25; Ni -2.50 1.67 8.15; Si -3.39 0.22 -7.99; Ni 2.61 1.67 8.15; Si -0.82 5.11 -7.04; Si 1.03 3.47 -7.99; Ni 0.05 2.26 8.48; Ni -2.42 -0.99 8.49; Ni 0.06 1.54 -8.76; Ni 2.69 -0.99 8.49; Ni 0.16 -1.16 -9.15; Ni -2.42 -1.71 -8.76; Si 1.01 0.31 9.26; Ni 2.69 -1.71 -8.76; Ni 0.06 -4.23 8.48; Ni 0.13 4.92 8.15; Ni -2.52 2.09 -9.15; Ni 2.59 2.09 -9.14; Si 1.74 -2.94 9.26; Si -1.47 0.17 -9.87; Ni 0.06 -4.96 -8.76; Si 1.73 3.55 9.26; Si -4.10 0.31 9.26; Si -0.82 -1.32 10.23; Si -0.89 -3.08 -9.87; Si -0.89 3.42 -9.87; Si 3.64 0.17 -9.87; Si -1.54 1.93 10.23; Ni 0.15 5.34 -9.14; Si 3.57 1.93 10.23; Si 0.97 1.89 -10.88; Si 1.77 -1.36 -10.88; Ni -2.50 -0.02 11.00; Ni 2.61 -0.02 11.00; Ni 0.06 0.57 11.34; Si -3.34 -1.36 -10.88; Ni 0.13 3.23 11.00; Ni 0.13 -3.27 11.00; Si -0.82 5.18 10.23; Ni 0.09 -0.04 -11.83; Si 0.97 -4.61 -10.88; Ni -2.42 -2.68 11.34; Ni 2.69 -2.68 11.34; Ni -2.46 0.61 -11.83; Ni 0.09 -2.64 -11.83; Ni 2.65 0.61 -11.83; Si 1.00 -1.38 12.14; Si 1.74 1.87 12.13; Ni 0.09 3.86 -11.83; Ni -2.46 3.21 -11.83; Ni -2.46 -3.29 -11.83; Si -3.37 1.87 12.14; Ni 0.06 -5.93 11.34; Ni -5.02 -0.04 -11.83; Si -0.78 1.89 -12.78; Si -1.58 -1.36 -12.78; Si -1.53 0.22 13.08; Si 1.00 5.11 12.14; Si 3.53 -1.36 -12.78; Si -0.84 -3.03 13.08; Si -0.84 3.47 13.08; Si 3.58 0.22 13.08; Si -0.78 -4.61 -12.78; Si 1.66 0.17 -13.79; Ni 0.13 1.54 13.85; Si 1.08 -3.08 -13.79; Ni -2.50 -1.71 13.85; Ni 2.61 -1.71 13.85; Si -3.45 0.17 -13.79; Si 1.08 3.42 -13.79; Ni 0.04 -1.16 14.24; Ni -2.40 2.09 14.24; Ni 2.71 2.09 14.24; Ni 0.13 -4.96 13.85; Ni 0.03 5.34 14.24"}, "run_times": ["relaxations with the learned potential PET-MAD, which propose the guest's sites, 3 runs (96 to 160 atoms): 77 to 346 s each on 16 vCPUs (AMD EPYC, Intel Xeon).", "r²SCAN relaxation, 9 runs (96 to 160 atoms): 98 to 620 s each on 8 vCPUs (AMD EPYC, Intel Xeon).", "r²SCAN single point, with a search for lower electronic states, in the DFT code, 2 runs (96 atoms): 336 to 616 s each on 8 vCPUs (AMD EPYC, AMD EPYC 9755).", "PBEsol stresses of the perfect crystal, for its lattice, in the DFT code (8 atoms): 54 s on 16 vCPUs (AMD EPYC).", "PBEsol single point, with a search for lower electronic states, in the DFT code, 2 runs (96 atoms): 165 to 345 s each on 8 vCPUs (AMD EPYC, Intel Xeon).", "RPBE stresses of the perfect crystal, for its lattice, in the DFT code (8 atoms): 49 s on 16 vCPUs (AMD EPYC).", "RPBE single point, with a search for lower electronic states, in the DFT code, 2 runs (96 atoms): 156 to 621 s each on 8 vCPUs (AMD EPYC, Intel Xeon).", "r²SCAN single point, with a search for lower electronic states, in the DFT code, 2 runs (160 atoms): 39 to 70 s each on one H200.", "r²SCAN single point, with a search for lower electronic states, in the DFT code, 5 runs (160 atoms): 756 to 1,623 s each on 16 vCPUs (AMD EPYC, Intel Xeon).", "PBEsol single point, with a search for lower electronic states, in the DFT code (160 atoms): 21 s on one H100.", "PBEsol single point, with a search for lower electronic states, in the DFT code, 2 runs (160 atoms): 21 to 27 s each on one H200.", "RPBE single point, with a search for lower electronic states, in the DFT code (160 atoms): 22 s on one H100.", "RPBE single point, with a search for lower electronic states, in the DFT code, 2 runs (160 atoms): 23 to 34 s each on one H200.", "r²SCAN relaxation (160 atoms): 13 s on one H200.", "r²SCAN relaxation, 4 runs (160 atoms): 276 to 771 s each on 16 vCPUs (AMD EPYC, Intel Xeon).", "PBEsol single point, with a search for lower electronic states, in the DFT code (160 atoms): 867 s on 16 vCPUs (Intel Xeon).", "RPBE single point, with a search for lower electronic states, in the DFT code (160 atoms): 590 s on 16 vCPUs (Intel Xeon 6975P-C)."]}